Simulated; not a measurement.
{"formula": "AlSnSbO6", "space_group": "P-31c", "property": "point defect", "of": {"defect": "Sb on Sn's site"}, "method": {"name": "DD-RSH-CAM supercell at one k-point, with the atoms held where r²SCAN left them after a search in PBEsol, and corrected for its size", "program": "Our DFT code for the hybrid's energies, with VASP 6.6.1 for the search and the defect's orbitals, our DFT code for the band gap and the permittivities, and pydefect 0.10.1 for the correction", "known_error": "This sort of defect wasn't checked systematically, but donors' levels deeper than 0.1 eV were 0.4 eV from measured ones on average, and anion vacancies' 0.2 eV. Those checks against measurement, and any on this hybrid's levels in the notes, took its energies from VASP, and weren't repeated with our DFT code's, which are used here."}, "notes": ["Charges from +1 to −1 were calculated, in a supercell of 72 atoms whose images lie 10.0 Å apart. There, at one mean-value k-point, away from Γ, VASP relaxed nine defect structures with PBEsol, and then, with r²SCAN, the best at each charge that the defect held. A relaxation stops, often at its first step in the second functional, once it is predicted to gain under 4 meV more in the first or 8 meV in the second, and that gain is counted. One that runs out of steps may have up to 50 meV left. The size correction (after Kumagai and Oba) uses a static permittivity of 10.7 to 12.3 by axis.", "Only the nearest neighbours are listed, so longer bonds may be left out.", "In our tests on nine oxides of Zn, Cd or main-group metals, DD-RSH-CAM's gap was always wider than the measured one, by 0.7 eV on average. So this gap may be too wide, and levels may lie nearer one edge or both than is given.", "The remaining notes are on the crystal's structure and ground state.", "The gap in r²SCAN is typically 20 to 30% too narrow, by our tests."], "caution": "Some of these results are doubtful; see the notes after them.", "values": {"host_band_gap_eV": 4.97, "stable_charges": [1, -1], "further_charges_may_be_stable": true, "transition_levels": [{"charges": "+1/-1", "above_valence_band_eV": 4.54, "below_conduction_band_eV": 0.43}]}, "structure": {"cell": {"a": 4.997, "c": 8.867}, "sites": [["Al", "2c", "1/3", "2/3", 0.25], ["Sn", "2b", 0, 0, 0], ["Sb", "2d", "2/3", "1/3", 0.25], ["O", "12i", 0.0113, 0.3521, 0.1323]], "relaxed_in": "r²SCAN", "starting_structure": "a calculated one from the Alexandria database"}, "ground_state": {"method": "r²SCAN", "program": "our DFT code", "energy_above_hull_meV_per_atom": 42, "magnetic_order": "none"}, "notes_on_the_results": {"notes": ["VASP then ran DD-RSH-CAM on four of the defect's structures and on the perfect cell, with the atoms held. Those are the states that were stable in r²SCAN or might become so, and the hybrid hasn't tested any other charge. The valence-band top is the perfect cell's highest level, moved by r²SCAN's step from its k-point to the true top, and the gap of 5.0 eV is DD-RSH-CAM's by our DFT code. These values leave out spin–orbit coupling, which hardly changes the ground state's gap. DD-RSH-CAM's share of exact exchange falls from 100% at short range to 26% at long range, which is the inverse of the crystal's electronic permittivity, and is half way between at 0.3 Å. Our DFT code then ran each of VASP's DD-RSH-CAM supercells again, with its own PAW files, starting from VASP's spins, and sought no other spin. The hybrid's energies and forces, the potentials for its size corrections and the perfect cell's levels are all our DFT code's. VASP's runs give only the shapes and heights of the defect's orbitals, which decide whether a state counts, and the atoms' shares of the spin.", "As the Fermi level rises through the gap, the defect's charge goes from +1 to −1. (+1/−1) lies 4.54 eV above the valence-band top and 0.43 eV below the conduction-band bottom. It takes more than one electron at once (negative U), and there the charge 0 lies 0.11 eV higher.", "Counting from the valence-band top, the study from r²SCAN's energies, in HSE06's gap of 3.6 eV, has (+1/0) at 3.01 eV. That puts (+1/0) 0.55 eV below HSE06's conduction-band bottom. That study's energy at a charge of 0 isn't plain r²SCAN's, whose self-interaction tends to spread a carrier. The trapped electron's energy is taken from its orbital, as calculated in the same structure without that carrier. Not all of that study's levels are settled. That study's figures are by VASP.", "At a charge of +1, it has 6 O at 2.03 Å, where Sn had 6 O at 2.09 Å. At a charge of −1, it has 6 O at 2.21 Å, where Sn had 6 O at 2.09 Å.", "With self-interaction taken out, the study in r²SCAN traps an electron 0.55 eV from the conduction-band bottom, at a charge of 0. Methods can differ by half an eV or more on such a carrier, even on one structure.", "No starting structure put a second electron into the first one's distortion, so a state with two may lie lower than any here, which would deepen its level or add one."]}, "run_times": {"this_property": ["Our DFT code, r²SCAN DFPT permittivity and Born charges with their ground state (18 atoms, 75 k-points, further k-points of its own for the field's response): 17 s on 16 vCPUs (AMD EPYC).", "Our DFT code, RPA@r²SCAN dielectric matrix at one q-point with its ground state (18 atoms, 4 k-points, 800 empty bands, 150 eV screening cutoff): 14 s on 16 vCPUs (Intel Xeon).", "Our DFT code, DD-RSH-CAM single point (18 atoms, 75 k-points): 48 s on 16 vCPUs (Intel Xeon).", "Our DFT code, DD-RSH-CAM's screened stand-in single point with band energies (18 atoms, 75 k-points, bands at 1 k-point): 55 s on 16 vCPUs (Intel Xeon).", "Our DFT code, r²SCAN single point (18 atoms, 75 k-points): 11 s on 4 vCPUs (Intel Xeon).", "Our DFT code, HSE06 single point with band energies (18 atoms, 75 k-points, bands at 1 k-point): 76 s on 16 vCPUs (Intel Xeon).", "Our DFT code, r²SCAN single point with band energies (18 atoms, 144 k-points, bands at 4 k-points): 13 s on 4 vCPUs (Intel Xeon).", "Our DFT code, r²SCAN DFPT Γ-point phonons, permittivity and Born charges with their ground state (18 atoms, 75 k-points, further k-points of its own for the field's response): 55 s on 16 vCPUs (Intel Xeon).", "pydefect, finite-size charge corrections, 19 runs: 1 to 3 s each on 4 vCPUs, summing to 38 s.", "Our DFT code, DD-RSH-CAM single point of a supercell, 5 runs (72 atoms, 1 k-point): from 1.8 min to 9.8 min (spin-polarised) on 4 vCPUs (Intel Xeon), summing to 30 min.", "Its runs, timed or not, include those on the perfect crystal, and the semilocal search for the defect's structures."]}}